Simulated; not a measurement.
{"formula": "ZnGeO3", "space_group": "R-3", "property": "point defect", "of": {"defect": "N on O's site"}, "method": {"name": "HSE06 supercell at one k-point, with the atoms held where r²SCAN left them after a search in PBEsol, and corrected for its size", "program": "VASP 6.6.1, with our DFT code for the band gap and the permittivities, and pydefect 0.10.1 for the correction", "known_error": "Only two deep acceptors' levels were checked, which were 0.06 and 0.13 eV deeper than measured."}, "notes": ["Charges from +1 to −1 were calculated, in a supercell of 80 atoms whose images lie 9.9 Å apart. There, at one mean-value k-point, away from Γ, VASP relaxed eight defect structures with PBEsol, and then, with r²SCAN, the best at each charge that the defect held. A relaxation stops, often at its first step in the second functional, once it is predicted to gain under 4 meV more in the first or 8 meV in the second, and that gain is counted. One that runs out of steps may have up to 50 meV left. The size correction (after Kumagai and Oba) uses a static permittivity of 11.9 to 18.6 by axis.", "Each charge's spin was chosen in PBEsol, at a k-point that splits degenerate levels, so a higher one may be the true one. Only the nearest neighbours are listed, so longer bonds may be left out.", "The remaining notes are on the crystal's structure and ground state.", "The gap in r²SCAN is typically 20 to 30% too narrow, by our tests."], "caution": "Some of these results are doubtful; see the notes after them.", "values": {"host_band_gap_eV": 4.42, "stable_charges": [1, 0, -1], "transition_levels": [{"charges": "+1/0", "above_valence_band_eV": 0.85, "below_conduction_band_eV": 3.57}, {"charges": "0/-1", "above_valence_band_eV": 2.26, "below_conduction_band_eV": 2.16}]}, "structure": {"cell": {"a": 4.966, "c": 13.852}, "sites": [["Zn", "6c", 0, 0, 0.1326], ["Ge", "6c", 0, 0, 0.3437], ["O", "18f", 0.015, 0.3765, 0.9237]], "relaxed_in": "r²SCAN", "starting_structure": "a calculated one from the Materials Project"}, "ground_state": {"method": "r²SCAN", "program": "our DFT code", "energy_above_hull_meV_per_atom": 16, "magnetic_order": "none"}, "notes_on_the_results": {"notes": ["VASP then ran HSE06 on three of the defect's structures and on the perfect cell, with the atoms held. Those are the states that were stable in r²SCAN or might become so, and the hybrid hasn't tested any other charge. The valence-band top is the perfect cell's highest level, moved by r²SCAN's step from its k-point to the true top, and the gap of 4.4 eV is HSE06's by our DFT code.", "As the Fermi level rises through the gap, the defect's charge goes from +1 to 0, then −1. (+1/0) lies 0.85 eV above the valence-band top and 3.57 eV below the conduction-band bottom. (0/−1) lies 2.26 eV above the valence-band top and 2.16 eV below the conduction-band bottom.", "Counting from the valence-band top, the study from r²SCAN's energies, in the same gap, has (+1/0) at 1.14 eV; (0/−1) at 2.39 eV.", "At a charge of −1, it has 2 Ge at 1.85 to 1.89 Å and 2 Zn at 1.92 to 2.08 Å, where O had 2 Ge at 1.87 to 1.93 Å and 2 Zn at 1.99 to 2.30 Å. At a charge of 0, with one unpaired electron and 73% of the atoms' spin on one N, it has 2 Ge at 1.91 to 1.96 Å and 2 Zn at 1.97 to 2.31 Å, where O had 2 Ge at 1.87 to 1.93 Å and 2 Zn at 1.99 to 2.30 Å. At a charge of +1, with two unpaired electrons and 60% of the atoms' spin on one N, it has 2 Ge at 1.94 to 2.07 Å and 2 Zn at 2.02 to 2.39 Å, where O had 2 Ge at 1.87 to 1.93 Å and 2 Zn at 1.99 to 2.30 Å.", "At a charge of +1, HSE06 leaves a force of 0.8 eV/Å, net of any in the perfect cell, on an atom, so that state might gain up to some tenths of an eV by relaxing.", "HSE06 often makes so wide a gap too narrow, by a few tenths of an eV or, in the widest, by over 2 eV, so levels may lie further from one edge or both than is given, and one just inside the true gap may be missed.", "The remaining notes are on the crystal's structure and ground state.", "Learned potentials relaxed some other structures of this formula and put them higher, and DFT didn't calculate them, so one may still be lower."]}, "run_times": {"this_property": ["Our DFT code, r²SCAN single point (10 atoms, 98 k-points): 5 s on 4 vCPUs (Intel Xeon 6975P-C).", "Our DFT code, HSE06 single point with band energies (10 atoms, 4×4×4 k-mesh, bands at 1 k-point): 23 s on 16 vCPUs (AMD EPYC).", "Our DFT code, r²SCAN single point with band energies (10 atoms, 6×6×6 k-mesh, bands at 4 k-points): 7 s on 4 vCPUs (Intel Xeon Platinum 8175M).", "Our DFT code, r²SCAN DFPT Γ-point phonons, permittivity and Born charges with their ground state (10 atoms, 98 k-points, further k-points of its own for the field's response): 24 s on 4 vCPUs (AMD EPYC).", "pydefect, finite-size charge corrections, 9 runs: 2 to 3 s each on 4 vCPUs (AMD EPYC), summing to 24 s.", "Its runs, timed or not, include those on the perfect crystal, and the semilocal search for the defect's structures."]}}